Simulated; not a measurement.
{"formula": "Sr6Fe(CN2)2N3", "space_group": "P2_12_12", "property": "electric field gradients and quadrupole couplings", "method": {"name": "r²SCAN", "program": "dft", "known_error": "In our tests on 74 crystals, none a known magnet or with a U, 83 quadrupole couplings lay typically 10% from the measured ones, but small ones can be far off, and in four salts with nearly degenerate d orbitals Fe's Mössbauer splittings were mostly 1.6 to 3 times too large."}, "notes": ["The gradients are for atoms at rest. Vzz is the tensor's principal value of largest size. A coupling is the size of eQVzz/h, for the isotope's tabulated quadrupole moment Q (Stone, IAEA, INDC(NDS)-0833, 2021). A site's number counts its element's sites in the structure's order.", "The remaining notes are on the crystal's structure and ground state.", "r²SCAN can choose the wrong magnetic order, or give one to a crystal that really has none."], "caution": "Some of these results are doubtful; see the notes after them.", "structure": {"cell": {"a": 9.91, "b": 14.722, "c": 3.851}, "sites": [["Sr", "4c", 0.0712, 0.3903, 0.4457], ["Sr", "4c", 0.099, 0.8333, 0.9858], ["Sr", "4c", 0.244, 0.5572, 0.9459], ["Fe", "2a", 0, 0, 0.5181], ["C", "4c", 0.2266, 0.2195, 0.6794], ["N", "2b", 0, 0.5, 0.9384], ["N", "4c", 0.1333, 0.2484, 0.8591], ["N", "4c", 0.1681, 0.9448, 0.5221], ["N", "4c", 0.1712, 0.6922, 0.4713]], "relaxed_in": "r²SCAN", "starting_structure": "a measured one from the Crystallography Open Database"}, "values": {"sites": {"Sr1": {"Vzz_1e21_V_per_m2": -4.45, "asymmetry": 0.76, "isotope": "87Sr", "quadrupole_coupling_size_MHz": 32.8, "highest_NQR_line_MHz": 5.2}, "Sr2": {"Vzz_1e21_V_per_m2": 7.81, "asymmetry": 0.34, "isotope": "87Sr", "quadrupole_coupling_size_MHz": 57.6, "highest_NQR_line_MHz": 9.52}, "Sr3": {"Vzz_1e21_V_per_m2": -4.54, "asymmetry": 0.91, "isotope": "87Sr", "quadrupole_coupling_size_MHz": 33.5, "highest_NQR_line_MHz": 5.19}, "Fe": {"Vzz_1e21_V_per_m2": -15.9, "asymmetry": 0.1}, "C": {"Vzz_1e21_V_per_m2": -3.81, "asymmetry": 0.05}, "N1": {"Vzz_1e21_V_per_m2": 0.5, "asymmetry": 0.55, "Vzz_axis": "along b", "isotope": "14N", "quadrupole_coupling_size_MHz": 0.245, "highest_NQR_line_MHz": 0.217}, "N2": {"Vzz_1e21_V_per_m2": 1.2, "asymmetry": 0.79, "Vzz_axis": "at 26° to its shortest bond (to C)", "isotope": "14N", "quadrupole_coupling_size_MHz": 0.592, "highest_NQR_line_MHz": 0.56}, "N3": {"Vzz_1e21_V_per_m2": 1.77, "asymmetry": 0.07, "Vzz_axis": "at 90° to its shortest bond (to Fe)", "isotope": "14N", "quadrupole_coupling_size_MHz": 0.873, "highest_NQR_line_MHz": 0.67}, "N4": {"Vzz_1e21_V_per_m2": 1.2, "asymmetry": 0.68, "Vzz_axis": "at 16° to its shortest bond (to C)", "isotope": "14N", "quadrupole_coupling_size_MHz": 0.593, "highest_NQR_line_MHz": 0.546}}}, "ground_state": {"method": "r²SCAN", "program": "dft", "energy_above_hull_meV_per_atom": 0, "magnetic_order": "antiferromagnetic", "kind_of_order_is_decided_in_this_method": false}, "notes_on_the_results": {"notes": ["By Löwdin's projections, N2's p orbital along the axis of Vzz holds 1.33 electrons, and the two across it 1.37 each on average; N3's p orbital along the axis of Vzz holds 1.41 electrons, and the two across it 1.45 each on average; N4's p orbital along the axis of Vzz holds 1.32 electrons, and the two across it 1.38 each on average. These counts move charge from anions to cations, so they compare only between sites with like neighbours, and to about 0.03 electron. In our tests an imbalance of under 0.2 electron followed the gradient poorly.", "The gradients are those of the magnetic state, whose order, uneven filling of the orbitals or slight distortion can give a site a gradient or an asymmetry that the structure's symmetry forbids. Where it makes a site's atoms differ, the largest is given. Vzz runs from −4.45 to −4.28 at Sr1. An NQR line leaves out the hyperfine field of that order, which would split it.", "Where the asymmetry is near 1, Vzz's sign and axis say little.", "The remaining notes are on the crystal's structure and ground state.", "Without a U, the gap in r²SCAN of a compound with moments on an open d shell can be several times too narrow."]}, "run_times": {"this_property": ["r²SCAN single point with electric field gradients (64 atoms, 40 k-points, spin-polarised): 5.2 min on 16 vCPUs (AMD EPYC).", "r²SCAN single point (64 atoms, 40 k-points, spin-polarised): 6.4 min on 16 vCPUs (AMD EPYC).", "Together these used 3.1 vCPU-hours."]}}